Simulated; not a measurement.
{"stack_from_the_bottom_up": "RuAl(110) | 4 atomic planes of TiN(001) | RuAl(110)", "subject": "The electrical resistance and the adhesion of a thin crystalline layer between two conductors, as at the floor of a via in a chip's wiring.", "series": ["Conductors on both sides of 4 atomic planes of TiN(001) (what changes is the conductor, and with it the match of the lattices)", "Films of TiN(001) between two crystals of RuAl(110) (what changes is the film's thickness)", "Liners between two crystals of RuAl(110) (what changes is the liner, which is one sheet, a film of about 1 nm, or a few such films)"], "method": {"structure": "Plane-wave PAW r²SCAN in our DFT code, at 0 K, with a smooth cutoff centred on 510 eV and no spin–orbit coupling. The slab has 220 atoms and 89 Å², with vacuum beyond it and a dipole correction. Its crystals share one plane lattice, at which each bulk was relaxed along the normal. Each lead's outer planes keep that bulk's spacing, and the upper ones move as one block. The rest was relaxed with 10 k-points in the plane and 0.2 eV of Gaussian smearing, without spin.", "search": "The learned potentials PET-MAD-XS and PET-MAD proposed forms, in 765 relaxations and short anneals. Those varied each crystal's translation and twin, and the number of each lead's atoms at its face (by whole formula units), which come from or go to its bulk. The first, independent searches ended 0.00 and 0.01 J/m² over PET-MAD's lowest, and others went on from their forms, so a lower one may well exist. r²SCAN relaxed 7 forms, and the lowest that kept both leads' crystals whole is given, whose start PET-MAD had put 0.01 J/m² over its own. The faces, their terminations and orientation, and the repeat were chosen, and not searched. The interfaces were kept sharp, so mixing and reaction weren't tried.", "resistance": "Landauer transmission at zero bias between two semi-infinite perfect crystals, from plane-wave PAW DFT in our DFT code, in r²SCAN, PBEsol and LAK (the meta-GGA of Lebeda, Aschebrock and Kümmel), all on one structure. The junction's potential comes from a slab of 360 atoms, with about 15 Å or more of each crystal, k-points that span 38 Å or more, a Gaussian smearing of 0.1 eV and no search for lower electronic states. Each crystal's potential comes from a bulk run of its own. The plane waves fade out smoothly around 510 eV in r²SCAN, 480 eV in PBEsol and 570 eV in LAK. The conductance per area, G, is averaged over the electrons' energies at 300 K, with the atoms at rest, and is summed over 68 inequivalent k-points in r²SCAN, on a fixed mesh of 22×6. With G₁ and G₂ the perfect crystals' ballistic conductances, the specific resistance is 1/G − (1/G₁ + 1/G₂)/2, a formula that takes the arriving electrons' directions to be randomised. 1 fΩ m² is 10⁻¹⁵ Ω m².", "adhesion": "The work of adhesion parts two materials. A bare lead is left with a perfect, pure face, for which any atoms come from or go to its bulk, and a film stays on its other side. Each half keeps the stack's plane lattice, and was shaken and relaxed by r²SCAN, with no search for reconstructions. The energies are single points with 20 k-points and 0.15 eV of smearing, extrapolated to none, each with a search for lower electronic states, which tries other magnetic orders in r²SCAN only. PBEsol and RPBE use r²SCAN's structures, scaled evenly to their own mean volume of the two leads."}, "checks_and_errors": {"resistance": "This method missed its lab check. On sharp joins of 27 pairs of elemental metals, the main method differed from the resistances measured in cold, mostly sputtered multilayers by a factor of 1.8 on average, with 16 too high, and several off by over threefold. A magnet counted by a quarter of the sum of its two spins' resistances. Without the 4 pairs that mix most in those samples the mean factor was 1.6. Where two pairs' measurements differ by over 75%, it ordered them rightly 83% of the time. Through a layer of h-BN it was many orders of magnitude under the one measurement, whose transferred sheet may not have been in clean contact. We found no usable measurement for a conducting liner, a residue or a compound's join. As a second code, SIESTA with TBtrans repeated 88 of our smaller junctions in PBEsol, on the same structures and by the same formula. Of those, 53 had a liner or residue, and 81 were drawn at random. It gave no result on 2 more. It hadn't finished 2 more. Our DFT code's whole resistance differed from SIESTA's by a median 1.9%, and by at most 17%.", "adhesion": "Works of adhesion missed our lab check, on 12 similar pairs, nearly all with Cu. Clean cells at 0 K differed from the measurements, most of which were made hot, by 99% of their size on average (10 too high).", "our_tests_of_these_stacks": "In 12 stacks, longer leads with refined k-points moved the resistance by under 4%, but by 9% through graphene. In eight, denser k-points moved the work by under 1%. Relaxing 4 Å more of each lead moved the work by up to 3%, and the resistance by up to 4% in six joins and by 5, 9 and 21% through three crystalline films. In 11 such stacks drawn at random, a search of twice the effort from another seed found a form over 0.01 J/m² lower once, by 0.08 J/m². The match matters more: Mo(001) | TiN(001) | Mo(001) had about three times the resistance and twice the adhesion with Mo[100] along TiN[110], atom for atom, as with their cube axes aligned, at 8:9 cells. ", "limits": "The film has no vacancies or grain boundaries, and its atoms are at rest, so it lacks a real film's own resistivity, and its resistance needn't rise with its thickness. A real liner is often amorphous, off its formula or oxidised. A small repeat has no widely spaced misfit dislocations, and fixes the crystals' orientation and strain."}, "layers_in_r²SCAN": {"lower RuAl": {"crystal": "CsCl type", "surface_cells": 7, "principal_strains_in_the_plane_percent": [0.4, 0.1], "strain_along_the_normal_percent": -0.2}, "TiN": {"crystal": "rock salt", "surface_cells": 10, "principal_strains_in_the_plane_percent": [-0.2, -0.9], "height_from_its_lowest_atom_to_its_highest_A": 7.32, "mean_and_largest_distance_of_an_atom_from_its_crystal's_site_A": [0.09, 0.51], "least_angle_between_its_closest_rows_of_metal_atoms_and_those_of_the_crystal_below_deg": 9}, "upper RuAl": {"crystal": "CsCl type", "surface_cells": 7, "principal_strains_in_the_plane_percent": [0.4, 0.1], "strain_along_the_normal_percent": -0.2, "least_angle_between_its_closest_rows_of_metal_atoms_and_those_of_the_crystal_below_deg": 9}, "atoms_added_to_the_lower_and_the_upper_lead's_perfect_face": [0, 0]}, "resistance": {"by_method": {"r²SCAN": {"specific_resistance_fOhm_m2": 4.63, "conductance_per_fOhm_m2": 0.1866, "perfect_crystal's_ballistic_conductance_per_fOhm_m2": 1.37, "percent_of_channels_reflected": 86.3, "change_in_the_resistance_on_every_other_k_point_percent": 0.1}, "PBEsol": {"specific_resistance_fOhm_m2": 4.19, "conductance_per_fOhm_m2": 0.2031, "perfect_crystal's_ballistic_conductance_per_fOhm_m2": 1.37, "percent_of_channels_reflected": 85.1, "change_in_the_resistance_on_every_other_k_point_percent": -0.7}, "LAK": {"specific_resistance_fOhm_m2": 4.96, "conductance_per_fOhm_m2": 0.1755, "perfect_crystal's_ballistic_conductance_per_fOhm_m2": 1.35, "percent_of_channels_reflected": 87.0, "change_in_the_resistance_on_every_other_k_point_percent": -0.4}}, "range_across_methods_as_percent_of_their_mean": 16.7, "what_it_adds_to_a_via_of_10_by_10_nm_in_r²SCAN_ohm": 46.3}, "adhesion": {"lower RuAl | TiN": {"work_of_adhesion_J_m2": {"r²SCAN": 2.17, "PBEsol": 2.25, "RPBE": 1.53}, "work_functions_of_the_parted_faces_in_r²SCAN_eV": {"lower half": 4.77, "upper half": 2.77}}, "TiN | upper RuAl": {"work_of_adhesion_J_m2": {"r²SCAN": 2.17, "PBEsol": 2.25, "RPBE": 1.53}, "work_functions_of_the_parted_faces_in_r²SCAN_eV": {"lower half": 2.78, "upper half": 4.77}}}, "other_low_forms": [{"r²SCAN_energy_over_the_given_form_J_m2": 0.006, "r²SCAN_specific_resistance_fOhm_m2": 4.31}], "with_copper_for_comparison": {"Cu(111) | 4 atomic planes of TiN(001) | Cu(111)": {"specific_resistance_fOhm_m2": {"r²SCAN": 2.28, "PBEsol": 2.24, "LAK": 2.31}, "work_of_adhesion_J_m2": {"r²SCAN": 1.35, "PBEsol": 1.46, "RPBE": 0.74}}}, "bonds_and_charges_in_r²SCAN": {"lower RuAl | TiN": {"spacing_of_the_two_first_layers_A": 2.39, "their_ranges_of_heights_A": [0.74, 0.62], "pairs_of_the_two_materials": {"Al-N": {"shortest_A": 2.43}, "Al-Ti": {"shortest_A": 2.78, "within_3.19_A": {"per_nm2": 15.8, "mean_A": 3.02}}, "Ru-N": {"shortest_A": 2.1, "within_2.59_A": {"per_nm2": 5.6, "mean_A": 2.19}}, "Ru-Ti": {"shortest_A": 2.26, "within_3.48_A": {"per_nm2": 23.7, "mean_A": 2.9}}}, "atoms_at_the_interface": {"lower RuAl": {"Al": {"atoms": 7, "mean_bader_charge_e": 1.88, "mean_hirshfeld_moment_muB": 0.0}, "Ru": {"atoms": 7, "mean_bader_charge_e": -1.75, "mean_hirshfeld_moment_muB": 0.0}}, "TiN": {"Ti": {"atoms": 10, "mean_bader_charge_e": 1.78, "mean_hirshfeld_moment_muB": 0.0}, "N": {"atoms": 10, "mean_bader_charge_e": -1.73, "mean_hirshfeld_moment_muB": 0.0}}}}, "TiN | upper RuAl": {"spacing_of_the_two_first_layers_A": 2.44, "their_ranges_of_heights_A": [0.7, 0.68], "pairs_of_the_two_materials": {"N-Al": {"shortest_A": 2.44}, "N-Ru": {"shortest_A": 2.12, "within_2.59_A": {"per_nm2": 4.5, "mean_A": 2.16}}, "Ti-Al": {"shortest_A": 2.81, "within_3.19_A": {"per_nm2": 12.4, "mean_A": 2.99}}, "Ti-Ru": {"shortest_A": 2.25, "within_3.48_A": {"per_nm2": 21.5, "mean_A": 2.87}}}, "atoms_at_the_interface": {"TiN": {"Ti": {"atoms": 10, "mean_bader_charge_e": 1.78, "mean_hirshfeld_moment_muB": 0.0}, "N": {"atoms": 10, "mean_bader_charge_e": -1.72, "mean_hirshfeld_moment_muB": 0.0}}, "upper RuAl": {"Ru": {"atoms": 7, "mean_bader_charge_e": -1.81, "mean_hirshfeld_moment_muB": 0.0}, "Al": {"atoms": 7, "mean_bader_charge_e": 1.86, "mean_hirshfeld_moment_muB": 0.0}}}}, "the leads' deeper relaxed planes": {"lower RuAl": {"Al": {"atoms": 14, "mean_bader_charge_e": 2.09, "mean_hirshfeld_moment_muB": 0.0}, "Ru": {"atoms": 14, "mean_bader_charge_e": -2.23, "mean_hirshfeld_moment_muB": -0.01}}, "upper RuAl": {"Ru": {"atoms": 14, "mean_bader_charge_e": -2.21, "mean_hirshfeld_moment_muB": -0.01}, "Al": {"atoms": 14, "mean_bader_charge_e": 2.09, "mean_hirshfeld_moment_muB": 0.0}}}, "net_bader_charge_e_per_nm2": {"lower RuAl": -1.2, "TiN": 2.8, "upper RuAl": -1.5}}, "notes": ["r²SCAN found moments of up to 0.4 μB in the stack, 0.4 μB in the lower half of cut 1, 0.4 μB in the upper half of cut 1, 0.4 μB in the lower half of cut 2 and 0.4 μB in the upper half of cut 2, counting the slab's far faces. The other methods' single points lost them, so those moments may be an artefact of r²SCAN."], "structure": {"about": "The relaxed slab. Its first 28 atoms and its next 28 are perfect crystal, which the lower and the upper lead continue.", "cell_A": [[4.2232, 0.0, 0.0], [0.0, 20.9744, 0.0], [0.0, 0.0, 42.0]], "atoms_A": [["Al", 2.112, 19.476, 8.605], ["Al", 2.112, 16.48, 8.605], ["Al", 2.112, 13.484, 8.605], ["Al", 2.112, 10.487, 8.605], ["Al", 2.112, 7.491, 8.605], ["Al", 2.112, 4.495, 8.605], ["Al", 2.112, 1.498, 8.605], ["Ru", 0.0, 0.0, 8.605], ["Ru", 0.0, 17.978, 8.605], ["Ru", 0.0, 14.982, 8.605], ["Ru", 0.0, 11.985, 8.605], ["Ru", 0.0, 8.989, 8.605], ["Ru", 0.0, 5.993, 8.605], ["Ru", 0.0, 2.996, 8.605], ["Al", 0.0, 19.476, 6.5], ["Al", 0.0, 16.48, 6.5], ["Al", 0.0, 13.484, 6.5], ["Al", 0.0, 10.487, 6.5], ["Al", 0.0, 7.491, 6.5], ["Al", 0.0, 4.495, 6.5], ["Al", 0.0, 1.498, 6.5], ["Ru", 2.112, 0.0, 6.5], ["Ru", 2.112, 17.978, 6.5], ["Ru", 2.112, 14.982, 6.5], ["Ru", 2.112, 11.985, 6.5], ["Ru", 2.112, 8.989, 6.5], ["Ru", 2.112, 5.993, 6.5], ["Ru", 2.112, 2.996, 6.5], ["Ru", -0.001, 13.168, 32.557], ["Ru", -0.001, 16.164, 32.557], ["Ru", -0.001, 19.16, 32.557], ["Ru", -0.001, 1.182, 32.557], ["Ru", -0.001, 4.179, 32.557], ["Ru", -0.001, 7.175, 32.557], ["Ru", -0.001, 10.171, 32.557], ["Al", 2.111, 14.666, 32.557], ["Al", 2.111, 17.662, 32.557], ["Al", 2.111, 20.659, 32.557], ["Al", 2.111, 2.68, 32.557], ["Al", 2.111, 5.677, 32.557], ["Al", 2.111, 8.673, 32.557], ["Al", 2.111, 11.67, 32.557], ["Ru", 2.111, 13.168, 34.662], ["Ru", 2.111, 16.164, 34.662], ["Ru", 2.111, 19.16, 34.662], ["Ru", 2.111, 1.182, 34.662], ["Ru", 2.111, 4.179, 34.662], ["Ru", 2.111, 7.175, 34.662], ["Ru", 2.111, 10.171, 34.662], ["Al", -0.001, 14.666, 34.662], ["Al", -0.001, 17.662, 34.662], ["Al", -0.001, 20.659, 34.662], ["Al", -0.001, 2.68, 34.662], ["Al", -0.001, 5.677, 34.662], ["Al", -0.001, 8.673, 34.662], ["Al", -0.001, 11.67, 34.662], ["Al", 0.0, 19.389, 14.607], ["Al", 0.0, 16.528, 14.724], ["Al", 0.0, 13.472, 15.021], ["Al", 0.0, 10.439, 14.724], ["Al", 0.0, 7.586, 14.648], ["Al", 0.0, 4.62, 14.995], ["Al", 0.0, 1.375, 14.995], ["Ru", 2.111, 20.71, 15.162], ["Ru", 2.112, 17.968, 14.666], ["Ru", 2.111, 15.069, 15.222], ["Ru", 2.111, 11.88, 15.227], ["Ru", 2.111, 9.013, 14.676], ["Ru", 2.112, 6.257, 15.191], ["Ru", 2.111, 3.002, 15.352], ["Al", 2.111, 19.563, 12.691], ["Al", 2.111, 16.359, 12.747], ["Al", 2.111, 13.482, 12.908], ["Al", 2.112, 10.606, 12.741], ["Al", 2.112, 7.404, 12.708], ["Al", 2.111, 4.482, 12.949], ["Al", 2.112, 1.519, 12.942], ["Ru", 0.0, 0.047, 12.826], ["Ru", 0.0, 17.937, 12.659], ["Ru", 0.0, 14.932, 12.862], ["Ru", 0.0, 12.031, 12.862], ["Ru", 0.0, 9.02, 12.664], ["Ru", 0.0, 5.957, 12.842], ["Ru", 0.0, 3.0, 12.998], ["Al", 0.0, 19.525, 10.667], ["Al", 0.0, 16.416, 10.664], ["Al", 0.0, 13.483, 10.703], ["Al", 0.0, 10.548, 10.667], ["Al", 0.0, 7.44, 10.67], ["Al", 0.0, 4.457, 10.74], ["Al", 0.0, 1.543, 10.734], ["Ru", 2.112, 0.053, 10.698], ["Ru", 2.112, 17.97, 10.697], ["Ru", 2.112, 14.946, 10.702], ["Ru", 2.111, 12.02, 10.701], ["Ru", 2.111, 8.995, 10.7], ["Ru", 2.111, 5.943, 10.705], ["Ru", 2.111, 2.999, 10.776], ["Ti", 2.111, 9.239, 16.925], ["Ti", 0.0, 11.363, 17.412], ["Ti", 2.111, 13.447, 17.275], ["Ti", -0.001, 15.53, 17.356], ["Ti", 2.111, 17.661, 16.921], ["Ti", -0.001, 19.837, 17.352], ["Ti", 2.111, 0.97, 17.307], ["Ti", 0.0, 2.998, 17.468], ["Ti", 2.111, 5.024, 17.334], ["Ti", -0.001, 7.118, 17.432], ["N", 2.111, 11.346, 17.329], ["N", -0.001, 13.451, 17.446], ["N", 2.111, 15.552, 17.293], ["N", 0.0, 17.655, 17.353], ["N", 2.111, 19.841, 17.256], ["N", 0.0, 0.945, 17.487], ["N", 2.111, 2.996, 17.448], ["N", -0.001, 5.042, 17.537], ["N", 2.111, 7.119, 17.341], ["N", -0.001, 9.249, 17.434], ["Ti", 2.111, 11.315, 19.457], ["Ti", 0.0, 13.46, 19.498], ["Ti", 2.111, 15.609, 19.381], ["Ti", 0.0, 17.669, 19.409], ["Ti", 2.111, 19.73, 19.397], ["Ti", 0.0, 0.883, 19.538], ["Ti", 2.111, 2.988, 19.554], ["Ti", -0.001, 5.078, 19.599], ["Ti", 2.111, 7.192, 19.496], ["Ti", -0.001, 9.259, 19.501], ["N", 2.111, 13.461, 19.468], ["N", 0.0, 15.567, 19.407], ["N", 2.111, 17.674, 19.379], ["N", 0.0, 19.762, 19.404], ["N", 2.111, 0.878, 19.508], ["N", 0.0, 2.98, 19.535], ["N", 2.111, 5.085, 19.555], ["N", -0.001, 7.169, 19.499], ["N", 2.111, 9.256, 19.546], ["N", -0.001, 11.355, 19.458], ["Ti", 2.111, 13.511, 21.62], ["Ti", -0.001, 15.572, 21.551], ["Ti", 2.111, 17.662, 21.58], ["Ti", 0.0, 19.742, 21.561], ["Ti", 2.111, 0.819, 21.667], ["Ti", 0.0, 2.961, 21.648], ["Ti", 2.111, 5.113, 21.722], ["Ti", 0.0, 7.179, 21.686], ["Ti", 2.111, 9.241, 21.702], ["Ti", -0.001, 11.379, 21.579], ["N", 2.111, 15.575, 21.519], ["N", 0.0, 17.658, 21.572], ["N", 2.112, 19.741, 21.541], ["N", 0.0, 0.858, 21.661], ["N", 2.111, 2.966, 21.672], ["N", -0.001, 5.074, 21.721], ["N", 2.111, 7.178, 21.653], ["N", 0.0, 9.275, 21.683], ["N", 2.111, 11.375, 21.616], ["N", 0.0, 13.482, 21.62], ["Ti", 2.111, 15.613, 24.066], ["Ti", 0.0, 17.652, 23.657], ["Ti", 2.111, 19.684, 24.09], ["Ti", 0.0, 0.828, 23.72], ["Ti", 2.111, 2.913, 23.861], ["Ti", 0.0, 5.03, 23.761], ["Ti", 2.111, 7.184, 24.246], ["Ti", 0.0, 9.333, 23.747], ["Ti", 2.111, 11.433, 23.826], ["Ti", -0.001, 13.5, 23.681], ["N", 2.111, 17.654, 23.547], ["N", 0.0, 19.737, 23.654], ["N", 2.111, 0.82, 23.764], ["N", 0.0, 2.925, 23.689], ["N", 2.112, 5.037, 23.852], ["N", -0.001, 7.185, 23.743], ["N", 2.111, 9.321, 23.827], ["N", 0.0, 11.417, 23.632], ["N", 2.111, 13.516, 23.732], ["N", 0.0, 15.568, 23.635], ["Ru", 2.111, 13.214, 25.834], ["Ru", 2.111, 16.273, 26.34], ["Ru", 2.111, 19.052, 26.361], ["Ru", 2.111, 1.125, 25.86], ["Ru", 2.111, 4.358, 25.946], ["Ru", 2.111, 7.175, 26.492], ["Ru", 2.11, 9.993, 25.919], ["Al", -0.001, 14.763, 26.31], ["Al", -0.001, 17.663, 26.516], ["Al", -0.001, 20.559, 26.333], ["Al", 0.0, 2.736, 26.121], ["Al", -0.001, 5.747, 26.481], ["Al", -0.001, 8.605, 26.468], ["Al", -0.001, 11.615, 26.121], ["Ru", -0.001, 13.143, 28.223], ["Ru", -0.001, 16.118, 28.442], ["Ru", -0.001, 19.201, 28.452], ["Ru", -0.001, 1.209, 28.234], ["Ru", 0.0, 4.13, 28.303], ["Ru", -0.001, 7.179, 28.495], ["Ru", -0.001, 10.219, 28.296], ["Al", 2.11, 14.606, 28.297], ["Al", 2.111, 17.656, 28.524], ["Al", 2.111, 20.721, 28.311], ["Al", 2.111, 2.669, 28.225], ["Al", 2.111, 5.567, 28.437], ["Al", 2.111, 8.787, 28.43], ["Al", 2.111, 11.682, 28.218], ["Ru", 2.111, 13.153, 30.412], ["Ru", 2.111, 16.121, 30.48], ["Ru", 2.111, 19.199, 30.48], ["Ru", 2.111, 1.198, 30.419], ["Ru", 2.111, 4.134, 30.458], ["Ru", 2.111, 7.177, 30.457], ["Ru", 2.111, 10.218, 30.454], ["Al", -0.001, 14.605, 30.463], ["Al", -0.001, 17.658, 30.504], ["Al", -0.001, 20.719, 30.467], ["Al", -0.001, 2.661, 30.44], ["Al", -0.001, 5.619, 30.489], ["Al", -0.001, 8.734, 30.489], ["Al", 0.0, 11.69, 30.436]]}, "run_times": ["r²SCAN relaxation of a bulk crystal, in our DFT code (2 atoms): 8 s on 16 vCPUs (AMD EPYC).", "r²SCAN relaxation of a bulk crystal, in our DFT code (2 atoms): 6 s on 8 vCPUs (AMD EPYC).", "r²SCAN relaxation of the bulk crystals on their common plane lattice, in our DFT code (2 atoms): 69 s on 16 vCPUs (AMD EPYC).", "search for the stack's forms with the learned potentials PET-MAD-XS and PET-MAD, 4 runs (220 atoms): 1,024 to 1,118 s each on 16 vCPUs (AMD EPYC, Intel Xeon).", "r²SCAN relaxation of the stack, in our DFT code, 6 runs (218 to 220 atoms): 29 to 49 s each on one H200.", "r²SCAN relaxation of the stack, in our DFT code (220 atoms): 36 s on one H100.", "r²SCAN single point of a strained bulk crystal, in our DFT code (2 atoms): 44 s on 16 vCPUs (Intel Xeon).", "r²SCAN single point, in our DFT code, 5 runs (70 to 220 atoms): 45 to 169 s each on one H200.", "r²SCAN relaxation of one of the parted halves, in our DFT code, 2 runs (70 atoms): 160 to 207 s each on 16 vCPUs (AMD EPYC, Intel Xeon).", "r²SCAN single point, in our DFT code, 2 runs (70 atoms): 1,012 to 1,216 s each on 16 vCPUs (AMD EPYC).", "PBEsol relaxation of a bulk crystal, in our DFT code (2 atoms): 12 s on 16 vCPUs (AMD EPYC).", "PBEsol single point, in our DFT code (70 atoms): 184 s on 16 vCPUs (AMD EPYC).", "RPBE relaxation of a bulk crystal, in our DFT code (2 atoms): 10 s on 16 vCPUs (AMD EPYC).", "RPBE single point, in our DFT code (70 atoms): 216 s on 16 vCPUs (AMD EPYC).", "r²SCAN relaxation of one of the parted halves, in our DFT code (150 atoms): 403 s on 32 vCPUs (AMD EPYC).", "r²SCAN single point, in our DFT code (150 atoms): 3,404 s on 32 vCPUs (Intel Xeon).", "PBEsol single point, in our DFT code (150 atoms): 35 s on one H100.", "RPBE single point, in our DFT code (150 atoms): 30 s on one H100.", "PBEsol single point, in our DFT code, 3 runs (70 to 220 atoms): 15 to 37 s each on one H200.", "RPBE single point, in our DFT code, 3 runs (70 to 220 atoms): 22 to 41 s each on one H200.", "r²SCAN relaxation of one of the parted halves, in our DFT code, 3 runs (70 to 150 atoms): 9 to 30 s each on one H200.", "r²SCAN transmission in our DFT code, 2 runs (360 atoms): 174 to 178 s each on one H200.", "PBEsol transmission in our DFT code (360 atoms): 185 s on one H200.", "LAK transmission in our DFT code (360 atoms): 207 s on one H200."]}